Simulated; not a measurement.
{"formula": "AgNi(SO4)2", "space_group": "C2/m", "property": "phonon spectrum", "method": {"name": "harmonic phonons by finite displacements in r²SCAN+U", "program": "Our DFT code for the forces and phonopy 4.13 for the interpolation, with our own scripts for the force constants and sums", "known_error": "In our tests of r²SCAN, 11 of 136 crystals with a measured structure had an imaginary mode, and in 7 crystals whose lowest mode was at 20i to 73i cm⁻¹, VASP's lay within 9 cm⁻¹ of it."}, "notes": ["The force constants are from frozen waves at 6 distinct wavevectors, on a superlattice that is at least 9 Å across. The softest waves were calculated again with more k-points.", "The zone's boundary is listed only where a wave doubles the cell.", "The dispersion's lines are in the reciprocal axes of the conventional cell, and run from Γ up to the wave that doubles the primitive cell. A point with * is interpolated, which is least sure for the lowest branches, and can make a real mode imaginary. On a superlattice under 10 Å across, a low mode with * can be off by half or more, as one was in our test of HfVGe. Without the LO–TO splitting, its longitudinal modes may be too low at ζ = 0, and any interpolated point is less sure.", "A negative frequency is an imaginary one.", "Wavevectors q are in the reciprocal axes of the conventional cell.", "The remaining notes are on the crystal's structure and ground state.", "r²SCAN+U can choose the wrong magnetic order, or give one to a crystal that really has none."], "caution": "Some of these results are doubtful; see the notes after them.", "values": {"has_imaginary_modes": true, "most_imaginary_frequency_cm-1": -75, "most_imaginary_at": "q = (1, 0, 0)", "highest_frequency_cm-1": 1218, "optical_frequencies_at_gamma_cm-1": [64, 75, 106, 126, 150, 172, 186, 187, 195, 231, 231, 232, 288, 312, 340, 438, 444, 460, 469, 553, 556, 578, 581, 655, 661, 962, 988, 990, 1008, 1020, 1057, 1176, 1210], "frequencies_at_zone_boundary_cm-1": {"q = (1, 0, 0)": [-75, 62, 64, 94, 126, 126, 141, 164, 177, 185, 187, 214, 224, 242, 263, 268, 270, 327, 426, 443, 471, 480, 545, 559, 583, 588, 658, 664, 967, 987, 992, 1018, 1034, 1055, 1209, 1212], "q = (0, 0, 1/2)": [-48, 57, 79, 79, 93, 98, 112, 135, 149, 183, 186, 223, 233, 235, 256, 259, 337, 339, 441, 452, 453, 460, 551, 557, 575, 585, 662, 665, 967, 987, 991, 1000, 1046, 1051, 1198, 1210], "q = (1, 0, 1/2)": [55, 58, 96, 105, 118, 125, 145, 163, 170, 170, 189, 213, 225, 241, 242, 249, 302, 314, 450, 455, 458, 461, 548, 558, 579, 590, 659, 664, 974, 990, 990, 1009, 1044, 1048, 1203, 1218], "q = (1/2, 1/2, 0)": [66, 76, 99, 102, 128, 150, 151, 158, 182, 186, 204, 217, 224, 226, 258, 262, 283, 328, 444, 457, 463, 473, 558, 560, 571, 588, 646, 668, 973, 979, 1029, 1029, 1032, 1089, 1187, 1210], "q = (1/2, 1/2, 1/2)": [70, 84, 96, 112, 115, 150, 156, 167, 177, 197, 206, 216, 229, 238, 241, 257, 301, 302, 445, 456, 463, 473, 558, 559, 575, 583, 657, 659, 975, 977, 1018, 1029, 1048, 1066, 1190, 1212]}, "dispersion_cm-1": {"(ζ, 0, 0)": {"ζ = 0": [0, 0, 0, 64, 75, 106, 126, 150, 172, 186, 187, 195, 231, 231, 232, 288, 312, 340, 438, 444, 460, 469, 553, 556, 578, 581, 655, 661, 962, 988, 990, 1008, 1020, 1057, 1176, 1210], "ζ = 1/2*": [-28, 48, 57, 84, 100, 112, 139, 147, 179, 180, 199, 201, 216, 219, 254, 279, 302, 332, 431, 452, 460, 471, 552, 555, 576, 589, 648, 671, 965, 984, 993, 1012, 1037, 1050, 1191, 1212], "ζ = 1": [-75, 62, 64, 94, 126, 126, 141, 164, 177, 185, 187, 214, 224, 242, 263, 268, 270, 327, 426, 443, 471, 480, 545, 559, 583, 588, 658, 664, 967, 987, 992, 1018, 1034, 1055, 1209, 1212]}, "(0, ζ, 0)": {"ζ = 0": [0, 0, 0, 64, 75, 106, 126, 150, 172, 186, 187, 195, 231, 231, 232, 288, 312, 340, 438, 444, 460, 469, 553, 556, 578, 581, 655, 661, 962, 988, 990, 1008, 1020, 1057, 1176, 1210], "ζ = 1/2*": [71, 84, 93, 106, 123, 139, 157, 162, 175, 192, 201, 217, 218, 239, 253, 282, 287, 302, 440, 461, 463, 474, 554, 556, 577, 587, 657, 657, 977, 977, 1022, 1034, 1037, 1086, 1189, 1206], "ζ = 1": [-75, 62, 64, 94, 126, 126, 141, 164, 177, 185, 187, 214, 224, 242, 263, 268, 270, 327, 426, 443, 471, 480, 545, 559, 583, 588, 658, 664, 967, 987, 992, 1018, 1034, 1055, 1209, 1212]}, "(0, 0, ζ)": {"ζ = 0": [0, 0, 0, 64, 75, 106, 126, 150, 172, 186, 187, 195, 231, 231, 232, 288, 312, 340, 438, 444, 460, 469, 553, 556, 578, 581, 655, 661, 962, 988, 990, 1008, 1020, 1057, 1176, 1210], "ζ = 1/4*": [-45, 41, 57, 58, 101, 111, 114, 135, 157, 181, 197, 209, 226, 232, 251, 270, 326, 341, 439, 447, 457, 466, 552, 557, 575, 583, 659, 663, 964, 987, 991, 1004, 1031, 1056, 1185, 1212], "ζ = 3/8*": [-48, 57, 61, 82, 96, 96, 123, 130, 149, 185, 188, 219, 232, 232, 256, 260, 333, 340, 440, 451, 453, 462, 552, 557, 575, 584, 661, 665, 966, 987, 991, 1002, 1040, 1054, 1193, 1212], "ζ = 1/2": [-48, 57, 79, 79, 93, 98, 112, 135, 149, 183, 186, 223, 233, 235, 256, 259, 337, 339, 441, 452, 453, 460, 551, 557, 575, 585, 662, 665, 967, 987, 991, 1000, 1046, 1051, 1198, 1210]}}, "density_of_states": {"bin_width_cm-1": 100, "percent_of_modes": [9, 21, 16, 4, 11, 11, 6, 0, 0, 6, 10, 2, 3], "percent_imaginary": 0.3}, "mean_frequency_cm-1": null, "zero_point_energy_meV_per_atom": null, "vibrational_entropy_J_per_K_mol_atoms": null, "isochoric_heat_capacity_J_per_K_mol_atoms": null}, "structure": {"cell": {"a": 8.042, "b": 5.249, "c": 6.852, "beta": 93.12}, "sites": [["Ag", "2a", 0, 0, 0], ["Ni", "2c", 0, 0, 0.5], ["S", "4i", 0.3484, 0, 0.272], ["O", "4i", 0.2405, 0, 0.4352], ["O", "4i", 0.2583, 0, 0.0776], ["O", "8j", 0.0428, 0.2691, 0.7188]], "relaxed_in": "r²SCAN+U (U = 2.4 eV on Ni)", "starting_structure": "a calculated one, made by putting other elements into a structure from the Materials Project or the Crystallography Open Database and relaxing it with the learned potential PET-OMat"}, "ground_state": {"method": "r²SCAN+U", "program": "our DFT code", "energy_above_hull_meV_per_atom": 7, "magnetic_order": "antiferromagnetic"}, "notes_on_the_results": {"notes": ["With so small a gap the electrons are smeared by 0.15 eV, as a metal's are, which can put some of them across it.", "The band gap in r²SCAN+U is too small for Born charges, so the LO–TO splitting is left out near Γ, and the top of each band of modes may be too low. So may the highest frequency, and any gap between the bands may be too wide or not be real.", "There are imaginary modes at 2 of the 6 wavevectors that were calculated. The lowest calculated mode is 75i cm⁻¹ at the zone-boundary point q = (1, 0, 0). It has 96% of its kinetic energy on O. O moves furthest. So the crystal would distort at 0 K, unless zero-point motion prevents it. Heat can make such a structure stable, which harmonic phonons can't show.", "The sums over the modes don't count as values, since they need every mode to be real. With every imaginary mode, which is 0.3% of all, taken as a real one of the same size, the sums over the zone give a mean frequency of 475 cm⁻¹, a zero-point energy of 88.4 meV per atom, and at 298 K an entropy of 18.5 and a heat capacity of 16.6 J/(K·mol of atoms). The lowest gap in the spectrum runs from 341 to 426 cm⁻¹.", "The forces are those of its calculated antiferromagnetic order at 0 K.", "The remaining notes are on the crystal's structure and ground state.", "The crystal lies 7 meV per atom above another structure of this formula, one from our own calculations in space group P-1.", "The crystal has moments on Ag, which has no U, and in our tests on such compounds so narrow a gap in r²SCAN+U was typically a seventh of HSE06's."]}, "run_times": {"this_property": ["Our DFT code, r²SCAN+U single point, 137 runs (spin-polarised): from 32 s (24 atoms, 240 k-points) to 6.6 min (48 atoms, 288 k-points) on 16 vCPUs (AMD EPYC), summing to 5.3 h.", "phonopy, phonon spectrum and thermal properties from given force constants (12 atoms): 2 s on 4 vCPUs (AMD EPYC).", "phonopy, phonon density of states from given force constants (12 atoms): 2 s on 4 vCPUs (AMD EPYC).", "phonopy, phonon dispersion from given force constants (12 atoms): 2 s on 4 vCPUs (AMD EPYC).", "Together these used 85 vCPU-hours."]}}